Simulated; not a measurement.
{"title": "The residual resistivity of Al (fcc) with Ag on sites of Al, 2.9 for each 100 of all its sites", "composition, at.%": {"Al": 97.1, "Ag": 2.9}, "the perfect crystal": "Al (fcc), Fm-3m (225)", "series": ["The residual resistivity of Al (fcc) with Ag on sites of Al", "The residual resistivity of Al (fcc) with defects, about 3 for each 100 of all the crystal's sites", "The residual resistivity of metals with Ag on sites of the host, about 3 for each 100 of all the crystal's sites"], "method": "The Kubo–Greenwood formula, summed by our own script on the levels and velocities of plane-wave PAW DFT in VASP 6.6.1, in r²SCAN, PBEsol and LDA, all on structures that PBEsol relaxed at 400 eV on 2×2×2 k-points. Each method has one self-consistent run on each cell, on 8 other inequivalent k-points, at 400 eV, with a Gaussian smearing of 0.1 eV and the PBE PAW datasets Al and Ag. The runs have no spin, and no moments were tried. A periodic cell conducts perfectly by itself, so each one's conductivity, as a mean over directions, was summed with an added scattering rate η of 0.1 to 0.5 eV (a Lorentzian's half width), and fitted to 1/(ρ + aη) + cη. The result is the cells' mean ρ, and the extrapolation is our own. The atoms are at rest, so it leaves out phonons, as well as grain boundaries, surfaces, spin–orbit coupling and localisation beyond the cell.", "structures found by": "Three supercells of different shapes each had 208 Al sites. In each, 6 random Al atoms were replaced by Ag. Each cell was shaken and relaxed on the learned potential PET-MAD, and PBEsol then relaxed its atoms and its cell. The disorder is frozen in, and wasn't annealed. We didn't calculate whether the crystal would hold so much, or would hold it in this form, so a real film may instead have other defects, clusters or a second phase.", "our tests": "We compared about 680 of our results with about 3 defects for each 100 sites, in PBEsol, with the dilute limit by another method and program, which they needn't match exactly. In hosts with ample carriers, about 530 defects with no spin gave a median of 0.99 times that limit, with four fifths between 0.78 and 1.22 times, and all between 0.3 and 2.5. Another 70 weak scatterers, whose limit is under 5 µΩ·cm, gave 0.8 to 2.3 times, and 34 that were run with spin 0.2 to 1.9. In semimetals and other hosts with few carriers, 46 gave 0.1 to 3.3 times. That leaves out the cases that we call unresolved and ten whose guests lay in another place, and no larger amount was compared. The functionals share these errors, so their spread is no bound on them.", "lab check": "This method narrowly passed its lab check on crystals. r²SCAN (or PBEsol, for three with moments) was off by a factor of 1.32 on average, where our limit for passing is 1.35, against the measured residual resistivities of 21 crystals with 2 to 26% of vacancies or solutes. It gave 0.6 to 1.3 times the measured value, but 3.5 times for one nitride whose perfect crystal is unstable. It put in the right order all ten pairs that differ only in amount, and whose measured values differ by over 20%. None had interstitials or exchanged atoms, and none was of NiAl, TiN, Ru, Mo, Rh or Ir.", "results": {"r²SCAN": {"the residual resistivity, in µΩ·cm": 2.9, "the same from each cell alone, µΩ·cm": [2.9, 2.9, 2.9], "the same from η of 0.2 to 0.6 eV, µΩ·cm": 3.3, "the same for the perfect crystal, which should give zero, µΩ·cm": 0.0, "states at the Fermi level, per eV and atom": 0.37, "the perfect crystal's states there": 0.41}, "PBEsol": {"the residual resistivity, in µΩ·cm": 2.8, "the same from each cell alone, µΩ·cm": [2.9, 2.7, 2.8], "the same from η of 0.2 to 0.6 eV, µΩ·cm": 3.2, "the same for the perfect crystal, which should give zero, µΩ·cm": 0.1, "states at the Fermi level, per eV and atom": 0.41, "the perfect crystal's states there": 0.43}, "LDA": {"the residual resistivity, in µΩ·cm": 2.7, "the same from each cell alone, µΩ·cm": [2.9, 2.6, 2.6], "the same from η of 0.2 to 0.6 eV, µΩ·cm": 3.0, "the same for the perfect crystal, which should give zero, µΩ·cm": 0.1, "states at the Fermi level, per eV and atom": 0.41, "the perfect crystal's states there": 0.42}}, "the methods' range, as % of their mean": 7, "the resistivity over the number of defects for each 100 of all the sites, µΩ·cm": {"r²SCAN": 1.0, "PBEsol": 0.97, "LDA": 0.94}, "each element's rough share of the states at the Fermi level within the atoms' spheres, in r²SCAN, %": {"Al": 93, "Ag": 7}, "the relaxed cells, in PBEsol": {"density, g/cm³": 3.01, "the perfect crystal's density, g/cm³": 2.76, "swelling over the perfect crystal with as many sites, % by volume (unsure by 0.5 points or more)": -0.1, "the largest principal strain of any cell against the perfect crystal, at equal volumes, % (unsure by up to 2 points)": 0.4, "rms move of the atoms from their sites, Å": 0.01, "shortest and typical distance from an atom of the first element to the nearest of the second, Å": {"Ag–Ag": [2.91, 4.42], "Ag–Al": [2.8, 2.83], "Al–Al": [2.82, 2.83]}}, "the first cell": {"vectors, Å": [[4.029, -10.048, 10.08], [4.008, -8.01, -12.059], [14.05, 6.013, 0.004]], "atoms, Å": [["Al", 18.06, -4.0, -10.04], ["Al", 18.07, -6.02, -8.02], ["Al", 18.07, -8.03, -6.01], ["Al", 16.07, -12.03, -3.99], ["Al", 18.07, -10.04, -3.99], ["Al", 20.08, -8.03, -4.0], ["Al", 16.08, -14.04, -1.97], ["Al", 18.08, -12.05, -1.97], ["Al", 20.08, -10.04, -1.97], ["Al", 12.03, -6.01, -10.04], ["Al", 14.04, -4.0, -10.04], ["Al", 16.06, -1.99, -10.04], ["Al", 10.04, -10.03, -8.02], ["Al", 12.04, -8.02, -8.03], ["Al", 14.05, -6.01, -8.02], ["Al", 16.06, -4.01, -8.03], ["Al", 10.03, -12.04, -6.02], ["Al", 12.05, -10.03, -6.01], ["Al", 14.05, -8.02, -6.02], ["Al", 16.06, -6.02, -6.01], ["Al", 18.06, -4.01, -6.02], ["Al", 10.05, -14.04, -3.99], ["Al", 12.04, -12.04, -4.0], ["Al", 14.05, -10.04, -4.0], ["Al", 16.06, -8.03, -4.0], ["Al", 18.07, -6.02, -4.0], ["Al", 10.04, -16.05, -1.98], ["Al", 12.06, -14.04, -1.98], ["Al", 14.06, -12.04, -1.99], ["Al", 16.06, -10.04, -1.99], ["Al", 18.07, -8.03, -1.98], ["Al", 16.07, -12.04, 0.03], ["Al", 18.07, -10.04, 0.04], ["Al", 20.08, -8.03, 0.04], ["Al", 6.03, -8.02, -10.05], ["Al", 8.02, -5.99, -10.03], ["Al", 10.03, -4.0, -10.05], ["Al", 6.02, -10.03, -8.03], ["Al", 8.03, -8.02, -8.02], ["Al", 10.03, -6.02, -8.04], ["Al", 12.05, -4.0, -8.03], ["Al", 14.05, -2.0, -8.03], ["Al", 16.05, 0.01, -8.04], ["Al", 6.03, -12.04, -6.02], ["Al", 8.03, -10.03, -6.01], ["Al", 10.03, -8.03, -6.02], ["Al", 12.04, -6.01, -6.02], ["Al", 14.05, -4.01, -6.02], ["Al", 16.06, -2.01, -6.02], ["Al", 8.03, -12.04, -4.0], ["Al", 10.04, -10.04, -4.0], ["Al", 12.04, -8.03, -4.0], ["Al", 14.05, -6.02, -4.01], ["Al", 16.06, -4.02, -4.01], ["Al", 8.03, -14.04, -1.98], ["Al", 10.04, -12.04, -1.98], ["Al", 12.05, -10.04, -1.98], ["Al", 14.05, -8.03, -1.99], ["Al", 16.06, -6.02, -1.99], ["Al", 18.07, -4.02, -1.99], ["Al", 8.04, -16.06, 0.03], ["Al", 10.05, -14.05, 0.03], ["Al", 12.05, -12.04, 0.03], ["Al", 14.05, -10.04, 0.03], ["Al", 16.06, -8.03, 0.03], ["Al", 18.07, -6.03, 0.02], ["Al", 14.06, -12.05, 2.04], ["Al", 16.06, -10.04, 2.04], ["Al", 18.07, -8.04, 2.04], ["Al", 4.02, -8.02, -8.03], ["Al", 6.03, -6.02, -8.04], ["Al", 8.03, -4.0, -8.03], ["Al", 6.02, -8.02, -6.03], ["Al", 8.03, -6.01, -6.02], ["Al", 10.04, -4.01, -6.02], ["Al", 12.04, -2.0, -6.02], ["Al", 14.04, 0.0, -6.03], ["Al", 6.03, -10.03, -4.0], ["Al", 8.03, -8.02, -4.01], ["Al", 10.04, -6.02, -4.01], ["Al", 12.04, -4.01, -4.01], ["Al", 14.04, -2.01, -4.01], ["Al", 6.03, -12.04, -1.99], ["Al", 8.03, -10.04, -1.99], ["Al", 10.04, -8.03, -1.99], ["Al", 12.04, -6.02, -1.99], ["Al", 14.06, -4.02, -2.0], ["Al", 16.06, -2.02, -2.0], ["Al", 8.03, -12.04, 0.03], ["Al", 10.04, -10.03, 0.03], ["Al", 12.05, -8.03, 0.02], ["Al", 14.05, -6.02, 0.02], ["Al", 16.06, -4.02, 0.02], ["Al", 8.03, -14.06, 2.05], ["Al", 10.04, -12.05, 2.04], ["Al", 12.05, -10.04, 2.04], ["Al", 14.06, -8.03, 2.04], ["Al", 16.07, -6.03, 2.03], ["Al", 18.07, -4.02, 2.03], ["Al", 14.06, -10.04, 4.06], ["Al", 16.07, -8.04, 4.05], ["Al", 18.07, -6.03, 4.04], ["Al", 4.02, -6.02, -6.03], ["Al", 6.01, -4.01, -6.02], ["Al", 8.03, -2.0, -6.03], ["Al", 4.02, -8.03, -4.01], ["Al", 6.03, -6.01, -4.01], ["Al", 8.02, -4.01, -4.01], ["Al", 10.03, -2.0, -4.02], ["Al", 12.03, 0.0, -4.01], ["Al", 14.05, 2.01, -4.01], ["Al", 6.03, -8.02, -2.0], ["Al", 8.03, -6.02, -2.0], ["Al", 10.03, -4.02, -2.0], ["Al", 12.05, -2.01, -2.0], ["Al", 14.04, -0.01, -1.99], ["Al", 6.03, -10.03, 0.02], ["Al", 8.04, -8.03, 0.02], ["Al", 10.04, -6.03, 0.02], ["Al", 12.05, -4.02, 0.02], ["Al", 14.05, -2.01, 0.01], ["Al", 16.06, 0.0, 0.02], ["Al", 6.03, -12.04, 2.03], ["Al", 8.04, -10.04, 2.04], ["Al", 10.04, -8.03, 2.04], ["Al", 12.05, -6.02, 2.03], ["Al", 14.05, -4.02, 2.03], ["Al", 16.07, -2.02, 2.03], ["Al", 8.04, -12.05, 4.05], ["Al", 10.05, -10.04, 4.06], ["Al", 12.05, -8.03, 4.04], ["Al", 14.06, -6.02, 4.04], ["Al", 16.07, -4.02, 4.04], ["Al", 14.07, -8.04, 6.06], ["Al", 16.06, -6.03, 6.06], ["Al", 18.08, -4.03, 6.06], ["Al", 20.08, -8.04, 4.06], ["Al", 4.01, -4.02, -4.02], ["Al", 6.03, -2.0, -4.02], ["Al", 8.03, 0.0, -4.02], ["Al", 4.02, -6.03, -2.01], ["Al", 6.02, -4.01, -2.0], ["Al", 8.03, -2.01, -2.0], ["Al", 10.04, 0.0, -2.0], ["Al", 12.05, 2.0, -2.01], ["Al", 14.04, 4.01, -2.0], ["Al", 4.02, -8.02, 0.01], ["Al", 6.03, -6.02, 0.01], ["Al", 8.02, -4.01, 0.01], ["Al", 10.04, -2.01, 0.01], ["Al", 12.03, -0.01, 0.01], ["Al", 14.06, 2.0, 0.01], ["Al", 6.03, -8.03, 2.03], ["Al", 8.04, -6.03, 2.03], ["Al", 10.04, -4.03, 2.03], ["Al", 12.05, -2.02, 2.03], ["Al", 14.05, -0.02, 2.02], ["Al", 6.03, -10.04, 4.05], ["Al", 8.04, -8.03, 4.04], ["Al", 10.05, -6.03, 4.05], ["Al", 12.05, -4.02, 4.04], ["Al", 14.05, -2.02, 4.04], ["Al", 16.06, -0.01, 4.04], ["Al", 6.03, -12.04, 6.06], ["Al", 8.05, -10.04, 6.05], ["Al", 10.04, -8.04, 6.06], ["Al", 12.05, -6.02, 6.05], ["Al", 14.06, -4.03, 6.05], ["Al", 16.07, -2.02, 6.05], ["Al", 14.07, -6.03, 8.08], ["Al", 16.08, -4.02, 8.07], ["Al", 2.01, -4.01, -2.0], ["Al", 6.01, 0.0, -2.0], ["Al", 4.01, -4.04, 0.0], ["Al", 6.01, -2.0, 0.0], ["Al", 8.03, -0.01, 0.01], ["Al", 10.04, 2.01, 0.01], ["Al", 12.04, 4.01, 0.0], ["Al", 4.01, -6.04, 2.02], ["Al", 6.02, -4.02, 2.02], ["Al", 8.03, -2.02, 2.03], ["Al", 10.03, -0.01, 2.02], ["Al", 4.02, -8.03, 4.04], ["Al", 6.03, -6.02, 4.04], ["Al", 8.03, -4.03, 4.04], ["Al", 10.04, -2.02, 4.04], ["Al", 12.05, -0.02, 4.04], ["Al", 6.04, -8.04, 6.06], ["Al", 8.05, -6.03, 6.05], ["Al", 10.05, -4.03, 6.05], ["Al", 12.05, -2.03, 6.06], ["Al", 6.04, -10.05, 8.08], ["Al", 8.04, -8.02, 8.06], ["Al", 10.05, -6.03, 8.06], ["Al", 2.01, -2.0, 0.01], ["Al", 6.03, 2.01, 0.0], ["Al", 2.02, -4.02, 2.01], ["Al", 6.02, -0.01, 2.01], ["Al", 4.02, -4.03, 4.04], ["Al", 4.02, -6.04, 6.06], ["Al", 4.03, -8.04, 8.07], ["Al", 4.01, -8.02, -12.05], ["Ag", 16.05, 0.0, -4.01], ["Ag", 12.05, -8.04, 8.07], ["Ag", 4.01, -2.03, -2.02], ["Ag", 12.04, 2.0, 2.03], ["Ag", 4.02, 0.06, 0.0], ["Ag", 4.02, -2.03, 2.03]]}, "run_times": ["relaxations with the learned potential PET-MAD, and not DFT, 4 runs (208 atoms): 33 to 49 s each on 4 vCPUs (AMD EPYC).", "PBEsol relaxation, in VASP, 4 runs (208 atoms): 243 to 530 s each on 32 vCPUs (AMD EPYC, Intel Xeon).", "r²SCAN single point with optical matrix elements, in VASP, 6 runs (208 atoms): 614 to 1,549 s each on 32 vCPUs (AMD EPYC).", "PBEsol single point with optical matrix elements, in VASP, 6 runs (208 atoms): 307 to 857 s each on 32 vCPUs (AMD EPYC, Intel Xeon).", "LDA single point with optical matrix elements, in VASP, 6 runs (208 atoms): 200 to 1,596 s each on 32 vCPUs (AMD EPYC, Intel Xeon)."]}